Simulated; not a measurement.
{"formula": "Na4PbO4", "space_group": "P-1", "property": "point defect", "of": {"defect": "Pb on Na's site", "site": ["Na", "2i", 0.2357, 0.9808, 0.5677]}, "method": {"name": "HSE06 supercell at one k-point, with the atoms held where r²SCAN left them after a search in PBEsol, and corrected for its size", "program": "VASP 6.6.1, with our DFT code for the band gap and the permittivities, and pydefect 0.10.1 for the correction"}, "notes": ["VASP then ran HSE06 on three of the defect's structures and on the perfect cell, with the atoms held. Those are the states that were stable in r²SCAN or might become so, and the hybrid hasn't tested any other charge. The valence-band top is the perfect cell's highest level, moved by r²SCAN's step from its k-point to the true top, and the gap of 2.8 eV is HSE06's by our DFT code. These values leave out spin–orbit coupling, which hardly changes the ground state's gap.", "Only the nearest neighbours are listed, so longer bonds may be left out.", "The remaining notes are on the crystal's structure and ground state.", "The gap in r²SCAN is typically 20 to 30% too narrow, by our tests."], "caution": "Some of these results are doubtful; see the notes after them.", "values": {"host_band_gap_eV": 2.81, "stable_charges": [3, 2, 1, 0], "further_charges_may_be_stable": true, "transition_levels": [{"charges": "+3/+2", "above_valence_band_eV": 0.88, "below_conduction_band_eV": 1.94}, {"charges": "+2/+1", "above_valence_band_eV": 0.93, "below_conduction_band_eV": 1.88}, {"charges": "+1/0", "above_valence_band_eV": 2.71, "below_conduction_band_eV": 0.11, "kind": "shallow donor"}]}, "structure": {"cell": {"a": 5.931, "b": 5.936, "c": 8.965, "alpha": 70.93, "beta": 82.49, "gamma": 68.76}, "sites": [["Na", "2i", 0.2214, 0.1121, 0.2054], ["Na", "2i", 0.2357, 0.9808, 0.5677], ["Na", "2i", 0.2461, 0.564, 0.4086], ["Na", "2i", 0.2518, 0.7481, 0.9949], ["Pb", "2i", 0.225, 0.3389, 0.7709], ["O", "2i", 0.0107, 0.1155, 0.8041], ["O", "2i", 0.0147, 0.685, 0.6225], ["O", "2i", 0.3419, 0.348, 0.9734], ["O", "2i", 0.4915, 0.1996, 0.6146]], "relaxed_in": "r²SCAN", "starting_structure": "a calculated one from the Materials Project"}, "ground_state": {"method": "r²SCAN", "program": "our DFT code", "energy_above_hull_meV_per_atom": 22, "magnetic_order": "none"}, "notes_on_the_results": {"notes": ["Charges from +3 to +1 were calculated, in a supercell of 54 atoms whose images lie 9.8 Å apart. There, at one mean-value k-point, away from Γ, VASP relaxed 13 defect structures with PBEsol, and then, with r²SCAN, the best at each charge that the defect held. A relaxation stops, often at its first step in the second functional, once it is predicted to gain under 4 meV more in the first or 8 meV in the second, and that gain is counted. One that runs out of steps may have up to 50 meV left. The size correction (after Kumagai and Oba) uses a static permittivity of 6.7 to 8.5 by axis. Of three sites it is on the one that is lowest at a charge of +3, by 0.16 and 0.46 eV in PBEsol. Its other charges were started only there, and on another site its levels may differ. Of the four sites that Na has, only three were calculated.", "As the Fermi level rises through the gap, the defect's charge goes from +3 to +2, then +1, then 0. (+3/+2) lies 0.88 eV above the valence-band top and 1.94 eV below the conduction-band bottom. (+2/+1) lies 0.93 eV above the valence-band top and 1.88 eV below the conduction-band bottom. (+1/0) is shallow: no supercell had that charge, and a hydrogen-like model with a calculated band mass of 0.44 free-electron masses binds it by roughly 0.11 eV. No negative state was found to be stable in the gap.", "Counting from the valence-band top, the study from r²SCAN's energies, in the same gap, has (+3/+2) at 0.75 eV; (+2/+1) at 0.94 eV; (+1/0) shallow, about 0.11 eV from the conduction-band bottom by a hydrogen-like model.", "At a charge of +3, it has 5 O at 2.13 to 2.25 Å, where Na had 5 O at 2.32 to 2.55 Å. At a charge of +2, with one unpaired electron and 69% of the atoms' spin on three O and one Pb, it has 5 O at 2.21 to 2.38 Å, where Na had 5 O at 2.32 to 2.55 Å. At a charge of +1, it has 5 O at 2.29 to 2.52 Å, where Na had 5 O at 2.32 to 2.55 Å.", "No run was made at a charge of 0, so a deeper state there isn't ruled out. No run was made at a negative charge, since the search stops where PBEsol shows no level of the defect's own for more electrons, so such a state isn't ruled out. No search was made for a distortion that traps its electron on the host's atoms, and one so light is taken to stay free.", "A shallow level's depth isn't the hybrid's own, since the model takes its mass and permittivity from the study in r²SCAN. The charge +2 is stable by only 0.03 eV, which is within this method's error, so it may not be stable at all. In the study in r²SCAN, the last hole at a charge of +3 is bound hardly more deeply, if at all, than one that traps itself in the perfect crystal, which gains 0.72 eV with its self-interaction avoided. So it may belong or pass to the host, and that charge may not be stable. In such a compound of Pb, HSE06's gap may be too wide as well as too narrow, and the levels' depths err with it.", "The remaining notes are on the crystal's structure and ground state.", "Learned potentials relaxed some other structures of this formula and put them higher, and DFT didn't calculate them, so one may still be lower."], "on_the_method": {"known_error": "This sort of defect wasn't checked systematically, but donors' levels deeper than 0.1 eV were 0.3 eV from measured ones on average, and anion vacancies' 0.5 eV."}}, "run_times": {"this_property": ["Our DFT code, r²SCAN single point (18 atoms, 32 k-points): 19 s on 4 vCPUs (AMD EPYC).", "Our DFT code, HSE06 single point (18 atoms, 32 k-points): 1.8 min on 16 vCPUs (AMD EPYC).", "Our DFT code, r²SCAN single point with band energies (18 atoms, 75 k-points, bands at 4 k-points): 8 s on 16 vCPUs (AMD EPYC).", "Our DFT code, r²SCAN DFPT Γ-point phonons, permittivity and Born charges with their ground state (18 atoms, 60 k-points, further k-points of its own for the field's response): 94 s on 16 vCPUs (AMD EPYC).", "pydefect, finite-size charge corrections, 19 runs: 2 to 3 s each on 4 vCPUs, summing to 44 s.", "Its runs, timed or not, include those on the perfect crystal, and the semilocal search for the defect's structures."]}}